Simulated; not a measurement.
{"formula": "MgV4AlC2", "space_group": "P-6m2", "property": "plasma frequency and Fermi velocity", "method": {"name": "r²SCAN", "program": "The DFT code and BoltzTraP2 26.3.1", "known_error": "In our tests on 28 metals, its plasma frequencies missed the measured ones by 13% in the median and were mostly too high, most of all in the magnets Fe and FeSn, at 1.7 and 2.6 times the measured."}, "notes": ["BoltzTraP2 interpolated the bands from 156 irreducible k-points. The sums over the Fermi surface are at 300 K, without spin–orbit coupling. The plasma frequency is Drude's, unscreened. All electrons are taken to have one mean free path λ, which isn't calculated. Correlations that make electrons heavier are left out."], "structure": {"cell": {"a": 2.918, "c": 13.565}, "sites": [["Mg", "1a", 0, 0, 0], ["V", "2g", 0, 0, 0.3412], ["V", "2h", "1/3", "2/3", 0.1798], ["Al", "1d", "1/3", "2/3", 0.5], ["C", "2i", "2/3", "1/3", 0.2583]], "relaxed_in": "r²SCAN", "starting_structure": "a calculated one from the Open Quantum Materials Database"}, "values": {"plasma_frequency_eV": 2.86, "rms_fermi_velocity_1e5_m_per_s": 2.5, "resistivity_times_mean_free_path_1e-16_ohm_m2": 17.4, "lowest_plasma_frequency_eV": 1.81, "highest_plasma_frequency_eV": 3.26, "resistivity_times_mean_free_path_along_best_axis_1e-16_ohm_m2": 13.9, "resistivity_times_mean_free_path_along_worst_axis_1e-16_ohm_m2": 35.7}, "ground_state": {"method": "r²SCAN", "program": "dft", "energy_above_hull_meV_per_atom": 70, "magnetic_order": "none"}, "notes_on_the_results": {"notes": ["The plasma frequency is 3.26 eV in the ab plane and 1.81 along c, with a root mean square of 2.86. On their own k-mesh, these sums have 0.63 states per eV and atom at the Fermi level.", "The resistivity times λ is 13.9 × 10⁻¹⁶ Ω m² in the ab plane and 35.7 along c, with a harmonic mean of 17.4."]}, "run_times": {"this_property": ["r²SCAN single point with band energies, 2 runs (8 atoms, 588 k-points): 13 s (bands at 90 k-points) and 18 s (bands at 156 k-points) on 4 vCPUs (AMD EPYC).", "r²SCAN single point with band energies (8 atoms, 588 k-points, bands at 320 k-points): 11 s on 16 vCPUs (AMD EPYC).", "BoltzTraP2, band interpolation and Boltzmann transport, 2 runs (8 atoms, 7 bands): 4 s (90 irreducible k-points) and 4 s (156 irreducible k-points) on 4 vCPUs (Intel Xeon).", "Together these used 5.5 vCPU-minutes."]}}